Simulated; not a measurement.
{"formula": "La4RhGe", "space_group": "P2_1/m", "property": "Bader charges", "method": {"name": "r²SCAN, with Bader's analysis of the density", "program": "our DFT code", "known_error": "In our tests on over 100 crystals, our DFT code's and VASP's mean charges of an element differed by 0.01 e in the median, and by about 0.3 e at most, in perchlorates, where our DFT code's match a calculation with all the electrons."}, "notes": ["Sites are numbered by element in the order of the structure's list, and are given only where an element's atoms differ by 0.05 e or more.", "A Bader charge is not an oxidation state: in a salt it's usually smaller, and in an alloy it also counts how the atoms share the space.", "Our own script averages the atoms' charges, and gives any maximum of the density on a bond between two like atoms of a non-metal or metalloid to those atoms.", "Electrons between the atoms, as in an electride, count as an atom's unless the density has a maximum there."], "caution": "The crystal's structure or ground state is in some doubt; see the notes after the results.", "structure": {"cell": {"a": 6.483, "b": 7.072, "c": 8.048, "beta": 91.7}, "sites": [["La", "2e", 0.0919, 0.25, 0.0978], ["La", "2e", 0.8647, 0.25, 0.5993], ["La", "4f", 0.4118, 0.5, 0.7714], ["Rh", "2e", 0.6997, 0.25, 0.9282], ["Ge", "2e", 0.3113, 0.25, 0.4533]], "relaxed_in": "r²SCAN", "starting_structure": "a calculated one from the Alexandria database"}, "values": {"mean_charges_e": {"La": 1.0, "Rh": -2.07, "Ge": -1.92}, "charges_of_unlike_sites_e": {"La1": 0.98, "La2": 1.15, "La3": 0.93}, "mean_basin_volumes_Å3": {"La": 28.7, "Rh": 33.0, "Ge": 36.5}}, "ground_state": {"method": "r²SCAN", "program": "our DFT code", "energy_above_hull_meV_per_atom": 80, "magnetic_order": "ferromagnetic", "kind_of_order_is_decided_in_this_method": false}, "notes_on_the_results": {"notes": ["The remaining notes are on the crystal's structure and ground state.", "The magnetic order is undecided, since a rougher run with opposed spins, which are slight within the atomic spheres, ended near or below parallel spins and wasn't followed up. DFT often gives a metal weak moments that the real one lacks, so this one's may not be real."]}, "run_times": {"this_property": ["Our DFT code, r²SCAN single point with Bader charges (12 atoms, 252 k-points, spin-polarised): 99 s on 16 vCPUs (Intel Xeon)."]}}